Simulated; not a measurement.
{"material": "amorphous SiO₂/largely crystalline HfO₂ with an oxide layer of 75% Pm and 25% Sn", "family": "dipole layers between amorphous silica and largely crystalline hafnia", "design": {"dopant": "Sn", "codopant": "Pm", "share": 75}, "added_cations_1e14_per_cm2": {"Pm": 5.44, "Sn": 1.81}, "method": "Learned potentials made this structure. NEP89 quenched the two films, and PET-MAD relaxed them, and then, with every mass set to 25 u, melted the middle of the stack at 5000 K, held it at 3200 K for 4.5 ps, cooled it to 1400 K in 9 ps and then to 100 K, and relaxed it. r²SCAN in our DFT code at 500 eV (PAW, Γ point, dipole correction) then relaxed it for up to 12 steps, towards 0.12 eV/Å. Atoms tagged 0 stayed where the potentials put them, and those tagged 2 moved as one body. The undoped stacks' and crystalline oxides' values were calculated beforehand in our DFT code, with the same PAW files. A threshold shift is the vacuum step of a blank, which is the same stack with a layer of HfO₂, less this stack's. The learned potential is poor for open 4f shells, so it melted La in place of Pm, and only the DFT relaxation tells the two apart. There Pm is trivalent, with its 4f electrons held in the core, so their levels are left out of the gap.", "check_against_measurements": "This method missed its check: for six elements, differences between mean shifts were 0.32 V off, where 0.25 was allowed and predicting no change gives 0.44. That supports a large change's direction, and not its size. The other quantities are unchecked. No measured shift was compared for Pm. No measured shift was compared for Sn.", "limits": "There is no silicon channel, gate metal or fixed charge, and the layer was put at the interface by hand. The potentials have no explicit long-range electrostatics. PET-MAD's energies favour large dipoles more than r²SCAN's do, so it probably exaggerates differences between layers. The slab's free faces can set its gap. The melt's height is fixed by an assumed volume for each oxide, which the added thickness mostly repeats.", "note": "This is one small glass. Its step scatters from glass to glass by 0.6 to 1.2 V, depending on the layer, so only the mean of many is a prediction. A state's shares are as our DFT code divides it among the atoms, and another division would give other shares.", "caution": "Some of these results are doubtful; see the notes after them.", "zero_of_the_shifts": "The blank only adds HfO₂ to HfO₂, which should shift nothing, yet its vacuum step lies 0.26 ± 0.05 V from that of the stack with no layer, for an unknown cause. So the zero of these shifts is unsure by about that much, and those from the blank were mostly more negative than the measured ones.", "threshold_shift_of_all_cells_V": {"mean": -0.425, "standard_error": 0.08, "cells": 123, "mean_from_the_stack_with_no_layer": -0.168}, "r2SCAN": {"vacuum_step_hafnia_less_silica_eV": -0.411, "slab_gap_eV": 1.158, "highest_filled_state_shares": {"O": 0.95, "Si": 0.0, "Hf": 0.05, "Pm": 0.0, "Sn": 0.0}, "lowest_empty_state_shares": {"O": 0.54, "Si": 0.02, "Hf": 0.02, "Pm": 0.01, "Sn": 0.42}, "threshold_shift_V": -0.587, "largest_force_left_eV_per_angstrom": 1.135, "dopants": {"Pm": {"effective_coordination_number": 5.12, "oxygen_bond_angstrom": 2.338, "share_of_its_oxygens_on_Si": 0.35, "share_of_its_oxygens_on_Hf": 0.54}, "Sn": {"effective_coordination_number": 4.36, "oxygen_bond_angstrom": 2.008, "share_of_its_oxygens_on_Si": 0.44, "share_of_its_oxygens_on_Hf": 0.33}}, "Si_O_Si_bridges": 44, "oxygens_on_one_Si": 9, "O_O_bonds": 0}, "structure_from_the_learned_potentials": {"cell_angstrom": [10.5, 10.5, 30.0], "elements": "O O Si Si Si Si O Si O O O Si O O O O O O O O Si Si Si Si O O O O O O O Si O O O O O O Si O Si O O O Si Si Si Si O O Si Si Si O O O Si O O O O O O Si Si Si O O O O O O Hf O O O Hf O Hf O O Hf Hf O Hf O O O O Hf O Hf Hf O O O O O O O O O O O O O O O O Hf O O Hf Hf O Hf O O O O Hf Hf Hf O Hf Hf Hf Hf O O O O O O Hf O O O O Hf Hf O O Hf O O Pm O O Pm O Pm O O Pm O O Sn O Pm Sn O Pm O O", "tags": "010000111110011101010010010000100010011011011011111011111011000100110000112111222221222122211122112221212111111212222112121212211211222112112121111111111111111111111", "positions_angstrom": [[1.488, 1.186, 7.22], [3.884, 1.669, 10.072], [5.208, 3.607, 6.564], [2.001, 6.512, 8.784], [0.108, 1.765, 7.914], [2.524, 10.424, 6.994], [8.81, 2.733, 11.193], [6.329, 7.961, 11.941], [4.799, 2.912, 12.311], [4.048, 10.17, 15.61], [6.933, 9.129, 10.99], [10.142, 4.735, 8.214], [2.964, 9.984, 8.512], [0.168, 1.736, 9.531], [4.306, 9.739, 10.67], [7.468, 6.98, 12.384], [0.076, 7.246, 5.42], [10.094, 3.293, 14.735], [6.92, 10.474, 6.432], [7.227, 0.515, 18.712], [5.449, 0.636, 6.766], [6.545, 5.991, 6.705], [3.256, 5.644, 14.315], [3.738, 6.014, 6.428], [5.057, 3.62, 8.18], [6.791, 4.282, 10.359], [7.717, 6.801, 5.949], [5.443, 2.107, 6.087], [2.614, 6.814, 5.596], [1.752, 9.341, 6.062], [2.31, 7.022, 10.25], [5.653, 4.68, 9.243], [9.348, 0.839, 7.405], [1.266, 7.563, 7.788], [9.054, 0.078, 10.719], [9.539, 5.99, 7.393], [3.376, 6.123, 8.014], [3.563, 6.876, 15.369], [8.34, 4.212, 10.724], [9.103, 8.836, 6.535], [4.138, 8.649, 11.824], [2.33, 3.33, 11.456], [10.342, 3.314, 7.434], [5.319, 8.81, 12.994], [5.146, 3.283, 13.879], [9.23, 7.217, 6.349], [3.833, 3.075, 10.975], [9.479, 7.424, 15.11], [4.358, 4.484, 10.251], [9.085, 4.48, 9.345], [9.836, 1.469, 10.918], [4.172, 0.146, 9.391], [1.965, 7.011, 11.837], [6.685, 3.144, 14.251], [8.995, 5.238, 11.813], [2.58, 8.482, 12.264], [9.187, 6.948, 12.074], [7.96, 9.428, 8.629], [0.181, 1.45, 12.266], [9.194, 7.924, 10.689], [6.523, 4.466, 6.138], [3.907, 4.44, 6.001], [3.986, 0.092, 6.246], [8.326, 9.234, 10.212], [1.427, 7.761, 6.172], [8.323, 10.082, 7.203], [4.694, 4.859, 14.258], [0.446, 6.554, 12.009], [5.176, 6.732, 6.238], [1.083, 5.178, 8.824], [6.45, 5.825, 8.356], [5.37, 0.556, 8.385], [7.532, 1.691, 20.404], [3.929, 2.827, 18.728], [7.477, 4.212, 22.758], [2.019, 9.595, 17.205], [5.9, 9.551, 19.082], [9.191, 5.916, 20.778], [7.478, 7.992, 24.137], [0.482, 6.746, 22.555], [3.977, 4.217, 22.767], [5.728, 5.328, 23.041], [3.976, 7.995, 24.142], [7.24, 5.689, 18.827], [5.728, 0.084, 23.049], [0.478, 4.216, 22.767], [9.227, 1.447, 24.529], [3.992, 0.122, 18.915], [2.226, 1.451, 24.537], [3.977, 2.747, 24.161], [5.728, 1.449, 24.527], [0.623, 6.883, 20.438], [7.266, 6.902, 20.393], [2.033, 4.633, 14.613], [2.228, 9.144, 24.574], [2.227, 3.896, 24.58], [5.531, 8.49, 17.324], [0.249, 8.456, 19.319], [9.224, 3.892, 24.579], [0.48, 9.47, 22.757], [3.97, 1.498, 22.574], [7.715, 8.459, 19.249], [2.226, 6.701, 24.52], [7.604, 3.119, 18.842], [7.476, 1.494, 22.572], [0.617, 5.624, 18.912], [9.318, 4.422, 17.172], [5.69, 5.537, 20.898], [1.965, 3.772, 17.127], [5.684, 4.169, 19.059], [9.218, 0.427, 20.863], [3.965, 6.746, 22.556], [3.594, 8.536, 16.631], [0.479, 7.994, 24.142], [5.73, 9.14, 24.569], [2.228, 0.09, 23.054], [7.478, 9.466, 22.75], [3.344, 7.939, 18.627], [9.702, 8.859, 15.822], [3.976, 9.471, 22.757], [2.057, 9.484, 19.301], [0.477, 2.747, 24.161], [3.997, 1.584, 20.413], [9.229, 6.697, 24.509], [0.415, 1.73, 20.473], [9.227, 5.327, 23.041], [2.227, 5.334, 23.046], [3.879, 6.858, 20.352], [5.764, 0.262, 20.909], [5.73, 3.893, 24.58], [9.156, 2.986, 20.798], [2.24, 0.293, 20.949], [5.726, 6.7, 24.507], [0.479, 1.499, 22.574], [7.477, 2.745, 24.157], [3.981, 5.394, 18.924], [0.366, 3.17, 19.062], [9.226, 9.137, 24.567], [2.238, 5.513, 20.902], [9.251, 4.375, 19.214], [9.229, 0.084, 23.05], [0.211, 6.41, 15.425], [7.476, 6.74, 22.553], [2.22, 4.183, 19.144], [0.749, 0.591, 18.842], [4.982, 7.343, 11.203], [10.197, 0.401, 14.48], [1.748, 1.016, 14.863], [2.284, 2.79, 20.648], [9.319, 9.853, 18.006], [8.066, 6.734, 15.481], [2.914, 1.494, 16.843], [9.037, 0.967, 16.286], [5.715, 2.768, 20.573], [7.816, 2.873, 16.237], [5.884, 4.173, 17.04], [2.273, 8.063, 20.848], [3.492, 0.568, 13.796], [5.519, 8.06, 20.444], [0.636, 3.879, 12.733], [0.485, 4.539, 16.049], [4.214, 2.282, 14.788], [6.154, 6.273, 16.336], [2.872, 6.046, 12.764], [9.493, 7.792, 13.484]]}, "structure_after_r2SCAN": {"cell_angstrom": [10.5, 10.5, 30.0], "elements": "O O Si Si Si Si O Si O O O Si O O O O O O O O Si Si Si Si O O O O O O O Si O O O O O O Si O Si O O O Si Si Si Si O O Si Si Si O O O Si O O O O O O Si Si Si O O O O O O Hf O O O Hf O Hf O O Hf Hf O Hf O O O O Hf O Hf Hf O O O O O O O O O O O O O O O O Hf O O Hf Hf O Hf O O O O Hf Hf Hf O Hf Hf Hf Hf O O O O O O Hf O O O O Hf Hf O O Hf O O Pm O O Pm O Pm O O Pm O O Sn O Pm Sn O Pm O O", "tags": "010000111110011101010010010000100010011011011011111011111011000100110000112111222221222122211122112221212111111212222112121212211211222112112121111111111111111111111", "positions_angstrom": [[1.488, 1.186, 7.22], [3.823, 1.675, 9.979], [5.208, 3.607, 6.564], [2.001, 6.512, 8.784], [0.108, 1.765, 7.914], [2.524, 10.424, 6.994], [8.663, 2.551, 11.023], [6.33, 7.822, 11.739], [4.608, 2.591, 12.346], [3.88, 10.112, 14.56], [7.013, 9.082, 10.992], [10.142, 4.735, 8.214], [2.964, 9.984, 8.512], [0.182, 1.708, 9.531], [4.285, 9.876, 10.795], [7.416, 6.734, 12.07], [0.076, 7.246, 5.42], [10.007, 3.331, 14.612], [6.92, 10.474, 6.432], [7.024, 0.674, 18.19], [5.449, 0.636, 6.766], [6.545, 5.991, 6.705], [3.211, 5.654, 14.049], [3.738, 6.014, 6.428], [5.057, 3.62, 8.18], [6.767, 4.24, 10.35], [7.717, 6.801, 5.949], [5.443, 2.107, 6.087], [2.614, 6.814, 5.596], [1.752, 9.341, 6.062], [2.279, 7.139, 10.195], [5.653, 4.68, 9.243], [9.348, 0.839, 7.405], [1.266, 7.563, 7.788], [9.224, -0.112, 10.703], [9.539, 5.99, 7.393], [3.376, 6.123, 8.014], [3.533, 6.868, 15.089], [8.321, 4.093, 10.682], [9.103, 8.836, 6.535], [4.144, 8.533, 11.692], [2.277, 3.263, 11.424], [10.342, 3.314, 7.434], [5.315, 8.514, 12.862], [5.289, 3.399, 13.802], [9.23, 7.217, 6.349], [3.725, 3.046, 10.857], [9.436, 7.606, 14.86], [4.359, 4.44, 10.289], [9.067, 4.453, 9.325], [9.799, 1.373, 10.869], [4.172, 0.146, 9.391], [1.908, 7.063, 11.762], [6.842, 3.337, 13.805], [9.059, 5.056, 11.79], [2.579, 8.526, 12.196], [9.156, 6.814, 11.906], [7.96, 9.428, 8.629], [0.082, 1.472, 12.255], [9.185, 7.731, 10.483], [6.523, 4.466, 6.138], [3.907, 4.44, 6.001], [3.986, 0.092, 6.246], [8.387, 9.128, 10.164], [1.427, 7.761, 6.172], [8.323, 10.082, 7.203], [4.634, 4.868, 13.902], [0.434, 6.489, 11.933], [5.176, 6.732, 6.238], [1.083, 5.178, 8.824], [6.45, 5.825, 8.356], [5.37, 0.556, 8.385], [7.335, 1.817, 19.906], [3.79, 2.965, 18.243], [7.269, 4.291, 22.213], [2.004, 9.98, 16.526], [5.704, 9.726, 18.573], [8.993, 6.059, 20.2], [7.27, 8.072, 23.592], [0.274, 6.825, 22.01], [3.769, 4.297, 22.222], [5.52, 5.408, 22.496], [3.768, 8.075, 23.598], [6.975, 5.898, 18.287], [5.52, 0.164, 22.504], [0.269, 4.296, 22.222], [9.019, 1.526, 23.985], [3.819, 0.305, 18.346], [2.018, 1.531, 23.992], [3.769, 2.827, 23.616], [5.52, 1.528, 23.982], [0.433, 7.011, 19.86], [7.036, 7.056, 19.89], [1.932, 4.725, 14.338], [2.019, 9.223, 24.029], [2.019, 3.976, 24.035], [5.312, 8.777, 16.721], [0.076, 8.574, 18.701], [9.016, 3.971, 24.034], [0.272, 9.55, 22.212], [3.762, 1.578, 22.029], [7.486, 8.603, 18.71], [2.018, 6.781, 23.976], [7.428, 3.277, 18.361], [7.268, 1.573, 22.027], [0.508, 5.754, 18.302], [9.093, 4.628, 16.77], [5.495, 5.658, 20.353], [1.819, 3.729, 16.722], [5.504, 4.288, 18.538], [9.021, 0.501, 20.25], [3.757, 6.826, 22.012], [3.431, 8.656, 16.063], [0.271, 8.073, 23.597], [5.521, 9.219, 24.024], [2.019, 0.169, 22.51], [7.269, 9.546, 22.206], [3.101, 8.076, 17.978], [9.77, 9.082, 15.454], [3.768, 9.55, 22.212], [1.845, 9.633, 18.702], [0.269, 2.826, 23.617], [3.828, 1.694, 19.927], [9.02, 6.776, 23.964], [0.229, 1.811, 19.953], [9.019, 5.407, 22.496], [2.019, 5.413, 22.501], [3.67, 6.976, 19.815], [5.558, 0.366, 20.364], [5.522, 3.973, 24.035], [8.958, 3.076, 20.327], [2.033, 0.381, 20.367], [5.518, 6.779, 23.963], [0.271, 1.578, 22.03], [7.269, 2.824, 23.613], [3.8, 5.53, 18.387], [0.189, 3.329, 18.627], [9.018, 9.216, 24.022], [2.027, 5.636, 20.358], [9.055, 4.484, 18.786], [9.021, 0.163, 22.505], [0.166, 6.576, 15.174], [7.268, 6.82, 22.008], [2.075, 4.289, 18.702], [0.532, 0.712, 18.272], [4.985, 7.379, 10.84], [10.318, 0.62, 14.462], [1.868, 1.715, 14.246], [2.119, 2.882, 20.149], [9.065, 10.005, 17.659], [8.015, 7.048, 15.344], [2.915, 1.715, 16.498], [8.9, 1.107, 15.987], [5.532, 2.89, 20.068], [7.778, 3.02, 15.892], [5.795, 4.321, 16.532], [2.076, 8.19, 20.234], [3.57, 1.172, 13.446], [5.282, 8.186, 19.857], [0.541, 3.826, 12.664], [0.357, 4.723, 15.838], [4.553, 2.34, 14.819], [6.137, 6.518, 16.178], [2.949, 6.104, 12.508], [9.356, 7.792, 13.216]]}, "notes_on_the_results": {"known_limit": "Where our DFT code holds a lanthanide's 4f shell in the core, it uses pslibrary's PAW files with an added f projector. That projector was set by agreement with VASP, so a repeat in VASP isn't wholly independent. "}, "run_times": ["melt and quench of 2 cells with the learned potential PET-MAD, 64 runs (165 atoms): 2,199 to 6,314 s each on 4 vCPUs (AMD EPYC, Intel Xeon).", "r²SCAN relaxation in our DFT code, 126 runs (165 atoms): 157 to 1,215 s each on 16 vCPUs (AMD EPYC, Intel Xeon).", "HSE06 single point in our DFT code, 4 runs (165 atoms): 413 to 1,012 s each on 16 vCPUs (AMD EPYC, Intel Xeon)."]}